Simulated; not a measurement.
{"formula": "HfNb2Fe", "space_group": "Cmcm", "property": "orbital make-up of the electronic states", "method": {"name": "r²SCAN, with Löwdin's projections of the states", "program": "our DFT code", "known_error": "In our tests on 61 crystals, our DFT code and VASP agreed within 0.05 eV on a centre and 1 point on a share nine times in ten, but another choice of orbitals often changes a share by 10 to 60% of itself, and typically moves a centre by 0.1 eV, or by 0.3 for an early metal's d and 0.7 for a metal's p."}, "notes": ["Our DFT code projects the states on free atoms' orbitals, made orthogonal by Löwdin's method, and our own script averages over energy, so counts and shares are approximate.", "A shell's centre is the mean energy of the middle 80% of its filled states, over all its element's atoms, and its marks are the means around their 10% and 90% points. Its count includes its share of the bonds, so a formally empty shell has one too.", "Energies are from the Fermi level, and states are counted down to −12 eV, or −17 for Hf 5d and Nb 4d. A shell may have gaps between its marks, so its centre is a mean and needn't be a level. Weight in a distant band can pull a mark far out, and the centre too.", "Densities of states are of both spins, and are converged to about 5%, except beside narrow peaks and in dips. Those at the Fermi level are averaged over about 0.1 eV, so beside a steep edge they take in its tail.", "The rest of the states lies in shells that aren't named, such as most elements' outer s, or in no orbital, as between the atoms. Most metals' empty p shells aren't projected on, so their neighbours' counts and shares take in part of that weight.", "These states are calculated without spin–orbit coupling, which would split Hf 5d.", "The remaining notes are on the crystal's structure and ground state.", "r²SCAN puts the magnetic metals Cr, Fe and Co too low in energy beside many of their compounds, so one that has been made can seem unstable, most of all where that element is among its competing phases.", "r²SCAN can give a metal moments that are too large, or that the real one lacks, and can choose the wrong order."], "caution": "The crystal's structure or ground state is in some doubt; see the notes after the results.", "structure": {"cell": {"a": 3.116, "b": 10.126, "c": 8.792}, "sites": [["Hf", "4c", 0, 0.0827, 0.25], ["Nb", "8f", 0, 0.3666, 0.0497], ["Fe", "4c", 0, 0.7936, 0.25]], "relaxed_in": "r²SCAN", "starting_structure": "a calculated one from the Alexandria database"}, "values": {"filled_shells": {"Hf 5d": {"electrons_per_atom": 3.0, "centre_eV": -1.99, "lower_mark_eV": -3.8, "upper_mark_eV": -0.4}, "Nb 4d": {"electrons_per_atom": 4.3, "centre_eV": -2.13, "lower_mark_eV": -3.8, "upper_mark_eV": -0.6}, "Fe 3d": {"electrons_per_atom": 6.9, "centre_eV": -2.17, "lower_mark_eV": -3.5, "upper_mark_eV": -0.8}}, "states_at_the_fermi_level_per_eV_per_atom": 0.91, "mean_states_per_eV_per_atom_in_ranges_from_the_fermi_level": {"−1.5 to 0 eV": 1.12, "−0.3 to 0 eV": 0.8, "0 to 0.3 eV": 0.88, "0 to 1.5 eV": 0.98}, "shares_at_the_fermi_level_percent": {"Nb 4d": 43, "Hf 5d": 24, "Fe 3d": 19, "the rest": 14}, "states_at_the_fermi_level_per_eV_per_atom_of_its_element": {"Hf 5d": 0.87, "Nb 4d": 0.79, "Fe 3d": 0.68}}, "ground_state": {"method": "r²SCAN", "program": "our DFT code", "energy_above_hull_meV_per_atom": 149, "magnetic_order": "ferromagnetic", "kind_of_order_is_decided_in_this_method": false}, "notes_on_the_results": {"notes": ["Within 1.5 eV of the Fermi level the density of states, per eV and atom and averaged over about 0.1 eV, is highest (1.51) at −1.35 eV. Within 1.5 eV of the Fermi level it is lowest (0.67) at −0.30 eV.", "The remaining notes are on the crystal's structure and ground state.", "The magnetic order is undecided, since the lowest states are too close to rank with confidence."]}, "run_times": {"this_property": ["Our DFT code, r²SCAN single point with density of states (8 atoms, 576 k-points, 3,872-point k-mesh for the density of states, spin-polarised): 1.7 min on 16 vCPUs (AMD EPYC)."]}}